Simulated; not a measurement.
{"formula": "Cd5Te4S", "space_group": "R3m", "property": "surface energy and band edges", "of": {"face": "(1 1 -2 3)", "terminations": ["Cd, with Te at 0.12 Å, Cd at 0.46 Å, Te at 0.59 Å and CdS at 0.97 Å beneath it as cut", "Te, with Cd at 0.12 Å, Te at 0.46 Å, Cd at 0.59 Å and CdS at 0.93 Å beneath it as cut"]}, "method": {"name": "r²SCAN+rVV10 on a slab", "program": "dft"}, "notes": ["The cut breaks 6.2 Cd–Te (2.80 to 2.81 Å) and 1.4 Cd–S (2.67 Å) bonds per nm², for the two new faces together.", "The slab's two sides differ, so its energy and stress are their means, and any pair of numbers is in the order of the terminations.", "The slab is bare and stoichiometric. A learned potential (PET-OMat) chose its cut.", "The values leave out spin–orbit coupling.", "The remaining notes are on the crystal's structure and ground state.", "Without spin–orbit coupling, a narrow gap in r²SCAN+rVV10 of a compound of Sb, Te, Hg or Tl can be too wide as well as too narrow.", "With spin–orbit coupling a gap in r²SCAN+rVV10 is usually too narrow, so it needn't be nearer the real one than the gap without."], "caution": "Some of these results are doubtful; see the notes after them.", "structure": {"cell": {"a": 4.513, "c": 55.361}, "sites": [["Cd", "3a", 0, 0, 0], ["Cd", "3a", 0, 0, 0.1949], ["Cd", "3a", 0, 0, 0.3898], ["Cd", "3a", 0, 0, 0.5974], ["Cd", "3a", 0, 0, 0.7923], ["Te", "3a", 0, 0, 0.1441], ["Te", "3a", 0, 0, 0.5466], ["Te", "3a", 0, 0, 0.7416], ["Te", "3a", 0, 0, 0.949], ["S", "3a", 0, 0, 0.3441]], "relaxed_in": "r²SCAN+rVV10", "starting_structure": "a calculated one from the Materials Project", "slab": {"atoms": 80, "thickness_A": 17.9, "surface_cell": {"a": 7.82, "b": 18.64, "gamma": 94.0}}}, "values": {"mean_surface_energy_J_per_m2": null, "ionisation_energy_eV": null, "electron_affinity_eV": null}, "ground_state": {"method": "r²SCAN+rVV10", "program": "dft", "energy_above_hull_meV_per_atom": 31, "magnetic_order": "none"}, "notes_on_the_results": {"notes": ["As cut, the slab has an electric field inside, from a polar cut or from charge that passes between its sides, and it wasn't relaxed. Another termination of this face needn't have one. Such a field tilts a slab's levels, and makes its energy depend on its thickness. So its figures are unreliable, and none is given as a value."], "on_the_method": {"known_error": "None applies, since it gives no value."}}, "run_times": {"this_property": ["The learned potential PET-OMat, first guess at the structure, which DFT may not use (10 atoms): 12 s on 4 vCPUs (AMD EPYC).", "The learned potential PET-OMat, screening and relaxations of candidate slabs, 4 runs (at most 128 atoms): from 68 s (1 face) to 3.9 min (14 faces) on 16 vCPUs (AMD EPYC), summing to 8.9 min.", "r²SCAN+rVV10 relaxation in a fixed cell (50 atoms, 6 k-points, cell with vacuum, 4 steps): 61 s on 16 vCPUs (AMD EPYC).", "r²SCAN+rVV10 relaxation in a fixed cell (50 atoms, 5 k-points, cell with vacuum, 4 steps): 6 s on one H100 GPU.", "r²SCAN+rVV10 single point, 5 runs: from 36 s (10 atoms, 128 k-points) to 7.8 min (50 atoms, 8 k-points, cell with vacuum) on 4 vCPUs, summing to 11 min.", "r²SCAN+rVV10 single point (50 atoms, 7 k-points, cell with vacuum): 5 s on one H100 GPU.", "r²SCAN+rVV10 relaxation in a fixed cell, 2 runs (80 atoms, cell with vacuum): 4.1 min (5 k-points, 5 steps) and 4.3 min (6 k-points, 6 steps) on 16 vCPUs (Intel Xeon).", "r²SCAN+rVV10 single point, 15 runs: from 36 s (50 atoms, 4 k-points, cell with vacuum) to 14 min (80 atoms, 21 k-points, cell with vacuum) on 16 vCPUs, summing to 64 min.", "r²SCAN+rVV10 single point with band energies, 2 runs (80 atoms, cell with vacuum): 5.6 min (8 k-points, bands at 11 k-points) and 7.9 min (7 k-points, bands at 13 k-points) on 16 vCPUs (Intel Xeon).", "r²SCAN+rVV10 single point with band energies, 2 runs (10 atoms, bands at 1 k-point): 22 s (64 k-points) and 27 s (100 k-points) on 4 vCPUs (Intel Xeon).", "HSE06 single point (10 atoms, 64 k-points): 22 s on 16 vCPUs (AMD EPYC).", "HSE06 single point, 2 runs (50 atoms, cell with vacuum): 7.3 min (3 k-points) and 8.5 min (4 k-points) on 16 vCPUs (Intel Xeon).", "Together these used 31 vCPU-hours and 11 s of an H100.", "These runs were for 6 cuts of its faces together."]}}